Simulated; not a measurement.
{"formula": "Rh2VIn", "space_group": "P4/mmm", "property": "relaxed structure and formation energy", "method": {"name": "r²SCAN", "program": "dft", "known_error": "On magnetic metals in our tests, it missed measured formation enthalpies by 0.08 eV per atom and volumes by 2% on average. Its competing phases and elements may have used any of our builds. Put on one zero, their energies agreed within 0.13 meV per atom in nine of ten, but about one magnetic run in fifty ended in another state."}, "notes": ["A learned potential took the relaxation's first steps, and DFT finished it. No distortion of lower symmetry was looked for, except any that an order of spins or orbitals brings, so the crystal may be unstable against one.", "The hull is built from a list of measured and predicted phases of these elements, in the same method. Most of those were relaxed by a learned potential and then loosely by DFT, which in a few left the potential's cell as it was.", "In our tests the cohesive energies of 22 transition metals missed by 0.4 eV per atom on average, and a compound carries its elements' errors in proportion.", "The states at the Fermi level are averaged over about 0.1 eV.", "r²SCAN can give a metal moments that are too large, or that the real one lacks, and can choose the wrong order."], "caution": "Some of these results are doubtful; see the notes after them.", "values": {"formation_energy_eV_per_atom": -0.459, "energy_above_hull_meV_per_atom": 20, "cohesive_energy_eV_per_atom": 4.95, "band_gap_eV": 0.0, "states_at_fermi_level_per_eV_per_atom": 0.5, "unenhanced_sommerfeld_coefficient_mJ_per_K2_per_mol_of_atoms": 1.17, "density_g_per_cm3": 10.25, "volume_Å3_per_atom": 15.06, "magnetic_order": "antiferromagnetic", "kind_of_order_is_decided_in_this_method": true, "net_moment_μB_per_formula_unit": 0.0, "dimensions_of_bonding": 3, "is_polar": false, "nearest_neighbours_Å": {"Rh–V": 2.6, "Rh–In": 2.84}, "neighbours": {"Rh": "4 V at 2.60 Å, 4 In at 2.84 Å and 4 Rh at 2.91 Å", "V": "8 Rh at 2.60 Å and 4 V at 2.91 Å [distorted cuboctahedron]", "In": "8 Rh at 2.84 Å and 4 In at 2.91 Å [cuboctahedron]"}, "shortest_distances_of_other_pairs_Å": {"V–In": 3.56}, "lowest_mixture_of_other_formulas": [{"formula": "RhIn", "space_group": "Pm-3m", "share_of_atoms": 0.5, "formation_energy_eV_per_atom": -0.515, "structure_is_from": "the Materials Project"}, {"formula": "VRh", "space_group": "Cmmm", "share_of_atoms": 0.5, "formation_energy_eV_per_atom": -0.442, "structure_is_from": "the Materials Project"}], "energy_above_that_mixture_meV_per_atom": 20}, "structure": {"cell": {"a": 2.909, "c": 7.116}, "sites": [["Rh", "2g", 0, 0, 0.2244], ["V", "1c", 0.5, 0.5, 0], ["In", "1d", 0.5, 0.5, 0.5]], "relaxed_in": "r²SCAN", "before_relaxation": {"source": "a calculated one from the Alexandria database", "space_group": "P4/mmm", "cell": {"a": 2.92, "c": 7.244}, "sites": [["Rh", "2g", 0, 0, 0.2232], ["V", "1c", 0.5, 0.5, 0], ["In", "1d", 0.5, 0.5, 0.5]]}}, "notes_on_the_results": {"notes": ["The formation energy is relative to fcc Rh, bcc V and tetragonal In.", "Another structure of this formula, one built by analogy with a form of Rh₂MnIn, in space group Fm-3m, lies 53 meV per atom above the crystal.", "In its magnetic order, a distortion shifts atoms by up to 0.09 Å, which is averaged out in the structure that is given."]}, "run_times": {"relaxation_and_ground_state": ["The learned potential PET-OMat, first guess at the structure, which DFT may not use (4 atoms): 9 s on 4 vCPUs (AMD EPYC).", "r²SCAN single point, 11 runs: from 6 s (4 atoms, 144 k-points, spin-polarised) to 36 s (16 atoms, 196 k-points, spin-polarised, light settings) on 4 vCPUs (AMD EPYC), summing to 2.8 min.", "r²SCAN single point, 5 runs (spin-polarised): from 10 s (16 atoms, 192 k-points, light settings) to 62 s (16 atoms, 864 k-points) on 16 vCPUs (AMD EPYC), summing to 1.9 min.", "r²SCAN relaxation (4 atoms, 600 k-points, spin-polarised, 5 steps): 15 s on 4 vCPUs (AMD EPYC).", "r²SCAN relaxation, 4 runs (spin-polarised): from 8 s (8 atoms, 324 k-points, 4 steps) to 40 s (16 atoms, 180 k-points, 7 steps) on 16 vCPUs (AMD EPYC), summing to 84 s.", "r²SCAN single point (8 atoms, 400 k-points, spin-polarised, light settings): 35 s on 4 vCPUs (AMD EPYC).", "r²SCAN single point with band energies (16 atoms, 864 k-points, bands at 192 k-points, spin-polarised): 74 s on 16 vCPUs (AMD EPYC).", "Together these used 88 vCPU-minutes."]}}